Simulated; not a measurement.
{"formula": "Ag4CuPd3O8", "space_group": "C2/m", "property": "magnetic ground state among collinear orders", "method": {"name": "r²SCAN", "program": "dft", "known_error": "On oxides and halides that come out as metals without a U in our tests, it told rightly whether a magnet has a net moment or is an antiferromagnet in 25 of 44, and gave moments to 32 of 38 that have no magnetic order. Its competing phases and elements may have used any of our builds. Put on one zero, their energies agreed within 0.13 meV per atom in nine of ten, but about one magnetic run in fifty ended in another state."}, "notes": ["The moments are spins alone, and a site's is that within a sphere whose radius is about 0.4 of its atom's shortest bond.", "A label such as Pd2 counts that element's sites, in the structure's order.", "r²SCAN binds monovalent Cu in oxides too weakly against divalent Cu and the metal, by about 0.1 eV for each Cu atom in our test against measurement. So it makes Cu₂O unstable against CuO and Cu, though the real one is stable.", "Without a U, r²SCAN can turn an insulating oxide or halide with moments into a metal.", "r²SCAN can give a metal moments that are too large, or that the real one lacks, and can choose the wrong order."], "caution": "Some of these results are doubtful; see the notes after them.", "values": {"magnetic_order": "ferromagnetic", "kind_of_order_is_decided_in_this_method": false, "net_moment_μB_per_formula_unit": 0.47, "magnetisation_T": 0.026, "site_moments_μB": {"Cu": -0.03, "Pd2": 0.11, "O2": 0.03}, "spin_polarisation_at_fermi_level_percent": -21, "list_of_orders": [{"order": "parallel spins", "energy_meV_per_magnetic_atom": 0}, {"order": "no moments", "energy_meV_per_magnetic_atom": 3.5}]}, "structure": {"cell": {"a": 11.397, "b": 5.955, "c": 8.11, "beta": 130.62}, "sites": [["Ag", "2a", 0, 0, 0], ["Ag", "2b", 0, 0.5, 0], ["Ag", "4e", 0.25, 0.25, 0], ["Cu", "2c", 0, 0, 0.5], ["Pd", "2d", 0, 0.5, 0.5], ["Pd", "4f", 0.25, 0.25, 0.5], ["O", "4i", 0.1072, 0, 0.3162], ["O", "4i", 0.4293, 0, 0.1919], ["O", "8j", 0.146, 0.2352, 0.6232]], "relaxed_in": "r²SCAN", "starting_structure": "a calculated one from the Alexandria database"}, "ground_state": {"method": "r²SCAN", "program": "dft", "energy_above_hull_meV_per_atom": 71}, "notes_on_the_results": {"notes": ["By their coarse meshes of k-points, the list's energies can be several meV off.", "The polarisation is averaged over about 0.1 eV, and is negative since it favours the minority spin.", "The magnetic order is undecided, since the lowest states are too close to rank with confidence. One of them has no moments, and the values are for another.", "This is the lowest state found from 11 collinear starts. The list's distances and energies, per magnetic atom, are from rougher runs with fewer k-points, on the structure relaxed from parallel spins. With the full k-points, and relaxed only where that promised a gain, the best other state lies 1.9 meV per magnetic atom higher. The atoms that count as magnetic here are 2/3 of the Pd.", "It isn't a half-metal: the majority spin has a gap of 0.11 eV, but the Fermi level lies 0.20 eV below it."]}}